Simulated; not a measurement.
{"formula": "Na2UV2O6", "space_group": "C2/m", "property": "refractive index and optical absorption", "method": {"name": "r²SCAN+U by independent particles, moved to HSE06's gap, without excitons, local fields, phonons or spin–orbit coupling", "program": "dft", "known_error": "We have no test on magnets, and in our tests on 54 other crystals with direct gaps over 1.2 eV, it missed the refractive index measured below the gap by 3% on average."}, "notes": ["Spin–orbit coupling, which is left out, splits a partly filled f shell, and may change the gap and this spectrum markedly.", "HSE06 can hold up moments and open a false gap in a compound that is really a metal, as many with one d electron or a mixed valence are.", "The onsets share the error of HSE06's gap. We have no test on such magnets, and in our tests on four magnetic dioxides of actinides HSE06 missed the measured gap by 0.3 eV on average.", "Coordinates of k are in the reciprocal axes of the conventional cell.", "The remaining notes are on the crystal's structure and ground state.", "The ground state's moments on uranium are the spins alone, without the orbital moments that spin–orbit coupling brings. The real moments on uranium, and their order, may be quite different, or they may vanish.", "In our tests on oxides, the gap in r²SCAN with a U missed measured ones by 0.5 eV on average, and was about as often too wide as too narrow.", "r²SCAN+U can choose the wrong magnetic order, or give one to a crystal that really has none."], "caution": "Some of these results are doubtful; see the notes after them.", "structure": {"cell": {"a": 5.533, "b": 9.335, "c": 5.884, "beta": 110.29}, "sites": [["Na", "4g", 0, 0.1797, 0], ["U", "2c", 0, 0, 0.5], ["V", "4h", 0, 0.3415, 0.5], ["O", "4i", 0.2604, 0, 0.2936], ["O", "8j", 0.2329, 0.1772, 0.6923]], "relaxed_in": "r²SCAN+U (U = 1 eV on uranium and 1 eV on V)", "starting_structure": "a calculated one from the Alexandria database"}, "values": {"refractive_index_at_long_wavelengths": 2.54, "electronic_permittivity": 6.97, "refractive_index_at_589_nm": 1.62, "refractive_index_at_589_nm_by_polarisation": {"along b": 0.76, "perpendicular to the ab plane": 1.89, "along a": 2.21}, "birefringence_at_long_wavelengths": 1.703, "birefringence_at_589_nm": 1.449, "abbe_number": null, "onset_of_direct_absorption_at_1_per_μm_eV": 1.03, "onset_above_band_gap_eV": 0.06, "onset_of_direct_absorption_at_10_per_μm_eV": 1.04, "direct_absorption_at_589_nm_per_μm": 3.4, "efficiency_of_an_ideal_solar_cell_0.5_μm_thick_by_direct_absorption_percent": 28.1}, "ground_state": {"method": "r²SCAN+U", "program": "dft", "energy_above_hull_meV_per_atom": 105, "magnetic_order": "ferromagnetic", "kind_of_order_is_decided_in_this_method": false}, "notes_on_the_results": {"notes": ["Every transition is moved up by 0.59 eV, which makes the least direct gap 1.03 eV, as in HSE06. The band gap in HSE06 is 0.97 eV, and without phonons nothing is absorbed between the two.", "The transition across r²SCAN+U's least direct gap, at a point near k = (0.25, 0, −0.5), is weak: its Kane energy 2|p|²/m is 0.22 eV, as a mean over polarisations. No transition at that point up to 3.0 eV higher has a mean Kane energy of 1 eV. But absorption is strong just above that gap, so the transition across the least direct gap doesn't describe the edge.", "Some polarisation reaches 1 per μm at 1.03 eV, and at 2.65 eV all of them do, a spread of 1.62 eV. The first polarisation lies along b and the last nearly perpendicular to the ab plane, 90° apart. In between, the strongest absorption falls back to 0.43 per μm, at 2.22 eV.", "Up to 8 eV, the mean ε₂, smoothed by 0.1 eV, has peaks of 13 at 1.1 eV and 3.2 at 3.2 eV.", "Light of 589 nm lies above the direct gap, so the index there is the real part of a complex one, which we haven't tested and which can change fast with the wavelength. The mean index rises by 0.5415 from 656 to 486 nm, for an Abbe number of 1.2, which doesn't count, since the crystal absorbs at or near those wavelengths.", "The mean indices, the absorption, its onsets and the efficiency are from n and k averaged over the three principal polarisations, whose permittivities are the eigenvalues of the complex tensor. The electronic permittivity is the mean of those eigenvalues in the static limit, and so needn't be the mean index squared. At 589 nm the three polarisations have indices of 0.76, 1.89 and 2.21, and coefficients 4πk/λ of 6.7, 0.07 and 3.5 per μm. The onsets that are given for single polarisations are for linear ones, which needn't be these. Where the polarisations differ much, a real film or powder can be far from their mean, depending on its grains' size and orientation.", "Sunlight (AM1.5G) offers 49.8 mA/cm² above the band gap of 0.97 eV, of which a film 500 nm thick on a mirror, with no reflection at its front, absorbs 44.8 by direct transitions. With only the radiative loss of a perfect absorber with that gap, a film's efficiency would be 28.1%. That is as uncertain as the absorption near the edge.", "The shift exceeds the gap that it corrects, so the strength of the absorption near the edge is uncertain. Where that absorption is strong, the index is uncertain too, even at long wavelengths. In a magnet one shift for all transitions is crude, and those within an ion's own shell, which colour many such crystals, are missing. With uranium, spin–orbit coupling could lower the edge by anything from almost nothing to about 1.2 eV, and no value from this spectrum is corrected for that. If p, d or f levels of uranium form a band edge, spin–orbit coupling mixes them, which can brighten a weak or forbidden transition, though not one that parity forbids, and can shrink the spread between polarisations. r²SCAN+U misplaces the f levels of uranium, so the transitions from or to them are unreliable.", "The remaining notes are on the crystal's structure and ground state.", "The magnetic order is undecided, since the lowest states are too close to rank with confidence."]}, "run_times": {"this_property": ["HSE06 single point with band energies, 2 runs (11 atoms, 63 k-points, bands at 8 k-points, spin-polarised): 2.1 to 2.8 min each on 16 vCPUs (AMD EPYC).", "PBEsol+U single point, 2 runs (11 atoms, 3×3×3 k-mesh, spin-polarised): 12 to 20 s each on 4 vCPUs (Intel Xeon).", "PBEsol+U search for the lowest filling of the orbitals (11 atoms, 3×3×3 k-mesh, spin-polarised, light settings): 2.6 min on 4 vCPUs (Intel Xeon).", "r²SCAN+U single point with independent-particle optics, 2 runs (11 atoms, 256 k-points, spin-polarised): 16 s (1 k-point for the optics, 36 empty bands) and 8.3 min (54 empty bands, k·p interpolation between the k-points) on 16 vCPUs.", "Together these used 3.8 vCPU-hours."]}}